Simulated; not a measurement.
{"formula": "EuClF", "space_group": "P4/nmm", "property": "refractive index and optical absorption", "method": {"name": "r²SCAN by independent particles, moved to HSE06's gap, without excitons, local fields, phonons or spin–orbit coupling", "program": "dft", "known_error": "We have no test on magnets, and in our tests on 54 other crystals with direct gaps over 1.2 eV, it missed the refractive index measured below the gap by 3% on average."}, "notes": ["The onsets share the error of HSE06's gap. In our tests on three rock-salt chalcogenides of divalent europium, HSE06's gap was 1 to 1.5 eV narrower than the measured one, and we have no test on its other compounds.", "The remaining notes are on the crystal's structure and ground state.", "r²SCAN can make the volume of a compound of divalent Eu 5% too small.", "r²SCAN puts europium's filled 4f states too high, so the real gap may be much wider than r²SCAN's.", "r²SCAN can choose the wrong magnetic order, or give one to a crystal that really has none."], "caution": "Some of these results are doubtful; see the notes after them.", "structure": {"origin_choice": 2, "cell": {"a": 4.087, "c": 6.978}, "sites": [["Eu", "2c", 0.25, 0.25, 0.2053], ["Cl", "2c", 0.25, 0.25, 0.6456], ["F", "2a", 0.75, 0.25, 0]], "relaxed_in": "r²SCAN", "starting_structure": "a calculated one from the Materials Project"}, "values": {"refractive_index_at_long_wavelengths": 1.79, "electronic_permittivity": 3.21, "refractive_index_at_589_nm": 1.83, "refractive_index_at_589_nm_by_polarisation": {"across c": 1.85, "along c": 1.8}, "birefringence_at_long_wavelengths": 0.041, "birefringence_at_589_nm": 0.051, "abbe_number": 25, "onset_of_direct_absorption_at_1_per_μm_eV": 3.25, "onset_above_band_gap_eV": 0.13, "onset_of_direct_absorption_at_10_per_μm_eV": 4.47, "direct_absorption_at_589_nm_per_μm": 0, "efficiency_of_an_ideal_solar_cell_0.5_μm_thick_by_direct_absorption_percent": 2.4}, "ground_state": {"method": "r²SCAN", "program": "dft", "energy_above_hull_meV_per_atom": 0, "magnetic_order": "ferromagnetic", "kind_of_order_is_decided_in_this_method": false}, "notes_on_the_results": {"notes": ["Every transition is moved up by 2.03 eV, which makes the least direct gap 3.14 eV, as in HSE06. That is also its band gap, to within 0.02 eV.", "The transition across r²SCAN's least direct gap, at Γ, is weak: its Kane energy 2|p|²/m is 0.12 eV, as a mean over polarisations (0.18 across c and 0.00 along c). That is summed over the 4 transitions within about 0.03 eV of the lowest. No transition at that point up to 3.0 eV higher has a mean Kane energy of 1 eV.", "Some polarisation reaches 1 per μm at 3.21 eV, and at 3.47 eV all of them do, a spread of 0.25 eV. By axis, it is first reached at 3.21 eV across c and 3.47 eV along c.", "Up to 10 eV, the mean ε₂, smoothed, has a peak of 1.8 at 4.7 eV.", "Sunlight (AM1.5G) offers 1.3 mA/cm² above the band gap of 3.12 eV, of which a film 500 nm thick on a mirror, with no reflection at its front, absorbs 0.9. With only the radiative loss of a perfect absorber with that gap, a film's efficiency would be 2.4%. That is as uncertain as the absorption near the edge.", "The shift exceeds the gap that it corrects, so the strength of the absorption near the edge is uncertain. Where that absorption is strong, the index is uncertain too, even at long wavelengths. In a magnet one shift for all transitions is crude, and those within an ion's own shell, which colour many such crystals, are missing. r²SCAN misplaces the f levels of Eu, so the transitions from or to them are unreliable.", "The remaining notes are on the crystal's structure and ground state.", "The magnetic order is undecided, since the lowest states are too close to rank with confidence.", "The gap depends on the order: in r²SCAN and on the same k-points, another state, with opposed spins and no net moment, has a gap that is 0.15 eV wider."]}, "run_times": {"this_property": ["HSE06 single point with band energies (6 atoms, 75 k-points, bands at 5 k-points, spin-polarised): 18 s on 16 vCPUs (AMD EPYC).", "r²SCAN single point with independent-particle optics, 2 runs (6 atoms, 392 k-points, spin-polarised): 39 s (1 k-point for the optics, 34 empty bands) and 3.5 min (48 empty bands) on 4 vCPUs (AMD EPYC).", "Together these used 21 vCPU-minutes."]}}